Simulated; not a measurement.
{"formula": "RbPuSnI6", "space_group": "P312", "property": "refractive index and optical absorption", "method": {"name": "r²SCAN+rVV10 by independent particles, moved to HSE06's gap, without excitons, local fields, phonons or spin–orbit coupling", "program": "dft", "known_error": "We have no test on magnets, and in our tests on 54 other crystals with direct gaps over 1.2 eV, it missed the refractive index measured below the gap by 3% on average."}, "notes": ["Spin–orbit coupling, which is left out, splits a partly filled f shell, and may change the gap and this spectrum markedly.", "The onsets share the error of HSE06's gap. We have no test on such magnets, and in our tests on four magnetic dioxides of actinides HSE06 missed the measured gap by 0.3 eV on average.", "Coordinates of k are in the reciprocal axes of the conventional cell.", "The remaining notes are on the crystal's structure and ground state.", "A partly filled 5f shell has several states in r²SCAN, and a calculation can end in one that is up to 0.1 eV per atom above the lowest, with another gap and another ranking of the magnetic orders.", "r²SCAN puts the filled 5f levels of plutonium too high and the empty ones too low, so the real gap may be much wider than r²SCAN's, as it was by 1.5 to 2 eV in our tests of three dioxides.", "With spin–orbit coupling a gap in r²SCAN+rVV10 is usually too narrow, so it needn't be nearer the real one than the gap without.", "r²SCAN+rVV10 can choose the wrong magnetic order, or give one to a crystal that really has none."], "caution": "Some of these results are doubtful; see the notes after them.", "values": {"refractive_index_at_long_wavelengths": 2.0, "electronic_permittivity": 4.0, "refractive_index_at_589_nm": 2.09, "refractive_index_at_589_nm_by_polarisation": {"across c": 2.11, "along c": 2.04}, "birefringence_at_long_wavelengths": 0.046, "birefringence_at_589_nm": 0.071, "abbe_number": null, "onset_of_direct_absorption_at_1_per_μm_eV": 2.53, "onset_above_band_gap_eV": 0.08, "onset_of_direct_absorption_at_10_per_μm_eV": 4.44, "direct_absorption_at_589_nm_per_μm": 0, "efficiency_of_an_ideal_solar_cell_0.5_μm_thick_by_direct_absorption_percent": 7.5}, "structure": {"cell": {"a": 8.08, "c": 7.541}, "sites": [["Rb", "1a", 0, 0, 0], ["Pu", "1d", "1/3", "2/3", 0.5], ["Sn", "1f", "2/3", "1/3", 0.5], ["I", "6l", 0.0058, 0.3753, 0.259]], "relaxed_in": "r²SCAN+rVV10", "starting_structure": "a calculated one from the Alexandria database"}, "ground_state": {"method": "r²SCAN+rVV10", "program": "dft", "energy_above_hull_meV_per_atom": 36, "magnetic_order": "ferromagnetic", "kind_of_order_is_decided_in_this_method": false}, "notes_on_the_results": {"notes": ["Every transition is moved up by 1.40 eV, which makes the least direct gap 2.45 eV, as in HSE06. That is also its band gap, to within 0.02 eV.", "The transition across r²SCAN+rVV10's least direct gap, at a point near k = (0.57, −0.29, 0.19), is forbidden or nearly so: its Kane energy 2|p|²/m is under 0.01 eV. The first transition at that point whose mean Kane energy is 1 eV or more lies 1.92 eV higher.", "Some polarisation reaches 1 per μm at 2.51 eV, but from 3.24 to 3.60 eV none does, and only at 3.69 eV do they all. By axis, it is first reached at 2.52 eV across c and 3.63 eV along c. In between, the strongest absorption falls back to 0.01 per μm, at 3.54 eV.", "Up to 9 eV, the mean ε₂, smoothed by 0.1 eV, has peaks of 0.25 at 2.6 eV, 0.35 at 3.8 eV, 5.8 at 5.1 eV and 6.0 at 6.2 eV.", "The mean index rises by 0.1368 from 656 to 486 nm, for an Abbe number of 8.0, which doesn't count, since the crystal absorbs at or near those wavelengths.", "Sunlight (AM1.5G) offers 6.9 mA/cm² above the band gap of 2.44 eV, of which a film 500 nm thick on a mirror, with no reflection at its front, absorbs 3.8. With only the radiative loss of a perfect absorber with that gap, a film's efficiency would be 7.5%. That is as uncertain as the absorption near the edge.", "The shift exceeds the gap that it corrects, so the strength of the absorption near the edge is uncertain. Where that absorption is strong, the index is uncertain too, even at long wavelengths. In a magnet one shift for all transitions is crude, and those within an ion's own shell, which colour many such crystals, are missing. Its magnetic order, with its orbitals, has less symmetry than the given structure, and so adds to any difference between polarisations. Domains, or warmth, would average that part out. With Pu, spin–orbit coupling could lower the edge by anything from almost nothing to about 1.2 eV, and no value from this spectrum is corrected for that. If p, d or f levels of Pu and I form a band edge, spin–orbit coupling mixes them, which can brighten a weak or forbidden transition, though not one that parity forbids, and can shrink the spread between polarisations. r²SCAN+rVV10 misplaces the f levels of Pu, so the transitions from or to them are unreliable.", "The order of its spins splits polarisations that the given structure makes alike, so the spread of the onsets is unsure, and the birefringence may owe something to that order.", "A weaker band lies below the main absorption, and the onset at 1 per μm may be either's.", "The remaining notes are on the crystal's structure and ground state.", "The ground state's moments on plutonium are the spins alone, without the orbital moments that spin–orbit coupling brings. The real moments on plutonium, and their order, may be quite different, or they may vanish.", "The magnetic order is undecided, since the lowest states are too close to rank with confidence.", "A distortion to a lower symmetry strains the crystal by up to 0.5% and shifts atoms by up to 0.03 Å, which is averaged out in the structure that is given."]}, "run_times": {"this_property": ["HSE06 single point with band energies (9 atoms, 3×3×3 k-mesh, bands at 7 k-points, spin-polarised): 22 min on 16 vCPUs (Intel Xeon).", "HSE06 single point with band energies (9 atoms, 3×3×3 k-mesh, bands at 7 k-points, spin-polarised): 7.8 min on 32 vCPUs (Intel Xeon).", "PBEsol+U single point, 3 runs (9 atoms, 6 k-points, spin-polarised): 24 s to 2.0 min each on 4 vCPUs (Intel Xeon), summing to 3.0 min.", "PBEsol+U search for the lowest filling of the orbitals (9 atoms, 6 k-points, spin-polarised, light settings): 2.1 min on 4 vCPUs (Intel Xeon).", "r²SCAN+rVV10 single point with independent-particle optics, 2 runs (9 atoms, 90 k-points, spin-polarised): 6.0 min (1 k-point for the optics, 30 empty bands) and 13 min (82 empty bands, k·p interpolation between the k-points) on 16 vCPUs (Intel Xeon).", "Together these used 16 vCPU-hours."]}}